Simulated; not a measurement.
{"formula": "Ni2Rh5", "space_group": "I4/mmm", "property": "relaxed structure and formation energy", "method": {"name": "r²SCAN", "program": "dft", "known_error": "On magnetic metals in our tests, it missed measured formation enthalpies by 0.08 eV per atom and volumes by 2% on average. Its competing phases and elements may have used any of our builds. Put on one zero, their energies agreed within 0.13 meV per atom in nine of ten, but about one magnetic run in fifty ended in another state."}, "notes": ["A learned potential took the relaxation's first steps, and DFT finished it. No distortion of lower symmetry was looked for, except any that an order of spins or orbitals brings, so the crystal may be unstable against one.", "The hull is built from a list of measured and predicted phases of these elements, in the same method. Most of those were relaxed by a learned potential and then loosely by DFT, which in a few left the potential's cell as it was.", "In our tests the cohesive energies of 22 transition metals missed by 0.4 eV per atom on average, and a compound carries its elements' errors in proportion.", "The states at the Fermi level are averaged over about 0.1 eV.", "A label such as Rh1 counts that element's sites, in the structure's order.", "The formation energy is relative to ferromagnetic fcc Ni and fcc Rh.", "Our list of phases has no other structure of this formula, so none was compared.", "r²SCAN can give a metal moments that are too large, or that the real one lacks, and can choose the wrong order."], "caution": "Some of these results are doubtful; see the notes after them.", "structure": {"cell": {"a": 2.663, "c": 25.554}, "sites": [["Ni", "4e", 0, 0, 0.2812], ["Rh", "2a", 0, 0, 0], ["Rh", "4e", 0, 0, 0.1499], ["Rh", "4e", 0, 0, 0.4251]], "relaxed_in": "r²SCAN", "before_relaxation": {"source": "a calculated one from the Alexandria database", "space_group": "I4/mmm", "cell": {"a": 2.707, "c": 25.519}, "sites": [["Ni", "4e", 0, 0, 0.2808], ["Rh", "2a", 0, 0, 0], ["Rh", "4e", 0, 0, 0.1507], ["Rh", "4e", 0, 0, 0.4243]]}}, "values": {"formation_energy_eV_per_atom": 0.03, "energy_above_hull_meV_per_atom": 31, "cohesive_energy_eV_per_atom": 5.19, "band_gap_eV": 0.0, "states_at_fermi_level_per_eV_per_atom": 1.23, "unenhanced_sommerfeld_coefficient_mJ_per_K2_per_mol_of_atoms": 2.9, "density_g_per_cm3": 11.58, "volume_Å3_per_atom": 12.95, "magnetic_order": "ferromagnetic", "kind_of_order_is_decided_in_this_method": false, "net_moment_μB_per_formula_unit": 3.03, "dimensions_of_bonding": 3, "is_polar": false, "nearest_neighbours_Å": {"Ni–Ni": 2.47, "Ni–Rh": 2.58, "Rh–Rh": 2.66}, "neighbours": {"Ni": "8 Ni (4 at 2.47 and 4 at 2.66 Å) and 4 Rh at 2.58 Å [cuboctahedron]", "Rh1": "12 Rh (4 at 2.66 and 8 at 2.68 Å) [cuboctahedron]", "Rh2": "4 Ni at 2.58 Å and 8 Rh (4 at 2.66 and 4 at 2.69 Å) [cuboctahedron]", "Rh3": "12 Rh (4 at 2.66, 4 at 2.68 and 4 at 2.69 Å) [cuboctahedron]"}, "lowest_mixture_of_other_formulas": [{"formula": "Rh", "share_of_atoms": 0.643}, {"formula": "Ni4Rh", "space_group": "I4/m", "share_of_atoms": 0.357, "formation_energy_eV_per_atom": -0.002, "structure_is_from": "Alexandria"}], "energy_above_that_mixture_meV_per_atom": 31}, "notes_on_the_results": {"notes": ["The magnetic order is undecided, since the lowest states are too close to rank with confidence."]}, "run_times": {"relaxation_and_ground_state": ["The learned potential PET-OMat, first guess at the structure, which DFT may not use (7 atoms): 11 s on 4 vCPUs (AMD EPYC).", "r²SCAN single point, 16 runs: from 6 s (7 atoms, 121 k-points, spin-polarised) to 30 s (14 atoms, 200 k-points, spin-polarised, light settings) on 4 vCPUs (Intel Xeon), summing to 4.5 min.", "r²SCAN single point, 10 runs (spin-polarised): from 15 s (14 atoms, 196 k-points, light settings) to 51 s (28 atoms, 144 k-points, light settings) on 16 vCPUs (Intel Xeon), summing to 4.1 min.", "r²SCAN relaxation, 4 runs (spin-polarised): from 10 s (7 atoms, 400 k-points, 5 steps) to 79 s (14 atoms, 484 k-points, 4 steps) on 16 vCPUs (Intel Xeon), summing to 3.0 min.", "r²SCAN relaxation (7 atoms, 400 k-points, 6 steps): 14 s on 4 vCPUs (Intel Xeon).", "r²SCAN single point with band energies (7 atoms, 968 k-points, bands at 245 k-points, spin-polarised): 19 s on 16 vCPUs (Intel Xeon).", "Together these used 2.3 vCPU-hours."]}}